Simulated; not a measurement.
{"formula": "CuSbTe", "space_group": "P2_13", "property": "electric field gradients and quadrupole couplings", "method": {"name": "r²SCAN", "program": "dft", "known_error": "In our tests on 74 crystals, 83 quadrupole couplings of various elements lay typically 10% from the measured ones, and within 25% four times in five, though small ones can be far off."}, "notes": ["The gradients are for atoms at rest. Vzz is the tensor's principal value of largest size. A coupling is the size of eQVzz/h, for the isotope's tabulated quadrupole moment Q (Stone, IAEA, INDC(NDS)-0833, 2021).", "Spin–orbit coupling is left out, which can move the gradients at and beside Sb and Te. In our tests it moved some heavy elements' by next to nothing, and Bi's in Bi₂Se₃ by over half."], "caution": "Some of these results are doubtful; see the notes after them.", "values": {"sites": {"Cu": {"Vzz_1e21_V_per_m2": -0.53, "asymmetry": 0.0, "Vzz_axis": "along ⟨111⟩", "isotope": "63Cu", "quadrupole_coupling_size_MHz": 2.82, "highest_NQR_line_MHz": 1.41}, "Sb": {"Vzz_1e21_V_per_m2": 19.6, "asymmetry": 0.0, "isotope": "121Sb", "quadrupole_coupling_size_MHz": 258, "highest_NQR_line_MHz": 77.3}, "Te": {"Vzz_1e21_V_per_m2": 12.6, "asymmetry": 0.0}}}, "structure": {"cell": {"a": 6.55}, "sites": [["Cu", "4a", 0.002, 0.002, 0.002], ["Sb", "4a", 0.6279, 0.6279, 0.6279], ["Te", "4a", 0.3751, 0.3751, 0.3751]], "relaxed_in": "r²SCAN", "starting_structure": "a calculated one from the Alexandria database"}, "ground_state": {"method": "r²SCAN", "program": "dft", "energy_above_hull_meV_per_atom": 110, "magnetic_order": "none"}, "notes_on_the_results": {"notes": ["Among the atoms of Cu, Vzz lies along 4 different directions.", "By Löwdin's projections, Cu's d orbitals hold 9.69 electrons, and dxy + dx²−y² − (dxz + dyz)/2 − dz² is −0.01, with z along the axis of Vzz. These counts move charge from anions to cations, so they compare only between sites with like neighbours, and to about 0.03 electron. A positive imbalance makes Vzz more positive, but uneven p orbitals, which aren't counted, often outweigh it.", "At Sb and Te, a coarser mesh of k-points may change the gradient by up to a quarter, or by 0.04 × 10²¹ V/m² where it is small.", "The remaining notes are on the crystal's structure and ground state.", "The crystal lies 110 meV per atom above another structure of this formula, one built by analogy with a form of CuAsTe, in space group Pnma."]}, "run_times": {"this_property": ["r²SCAN single point with electric field gradients, 2 runs (12 atoms): 28 s (686 k-points) and 33 s (432 k-points) on 4 vCPUs (AMD EPYC).", "r²SCAN single point (12 atoms, 432 k-points): 31 s on 4 vCPUs (AMD EPYC).", "Together these used 6.1 vCPU-minutes."]}}